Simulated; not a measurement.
{"formula": "YTiCo", "space_group": "P4/nmm", "property": "orbital make-up of the electronic states", "method": {"name": "r²SCAN, with Löwdin's projections of the states", "program": "our DFT code", "known_error": "In our tests on 61 crystals, our DFT code and VASP agreed within 0.05 eV on a centre and 1 point on a share nine times in ten, but another choice of orbitals often changes a share by 10 to 60% of itself, and typically moves a centre by 0.1 eV, or by 0.3 for an early metal's d and 0.7 for a metal's p."}, "notes": ["Our DFT code projects the states on free atoms' orbitals, made orthogonal by Löwdin's method, and our own script averages over energy, so counts and shares are approximate.", "A shell's centre is the mean energy of the middle 80% of its filled states, over all its element's atoms, and its marks are the means around their 10% and 90% points. Its count includes its share of the bonds, so a formally empty shell has one too.", "Energies are from the Fermi level, and states are counted down to −12 eV, or −17 for Y 4d and Ti 3d. A shell may have gaps between its marks, so its centre is a mean and needn't be a level. Weight in a distant band can pull a mark far out, and the centre too.", "Densities of states are of both spins, and are converged to about 5%, except beside narrow peaks and in dips. Those at the Fermi level are averaged over about 0.1 eV, so beside a steep edge they take in its tail.", "The rest of the states lies in shells that aren't named, such as most elements' outer s, or in no orbital, as between the atoms. Most metals' empty p shells aren't projected on, so their neighbours' counts and shares take in part of that weight.", "The d shell of Y is wide enough to take in part of the neighbours' states, so its weight in the filled states and at the Fermi level can be too high.", "The remaining notes are on the crystal's structure and ground state.", "r²SCAN puts the magnetic metals Cr, Fe and Co too low in energy beside many of their compounds, so one that has been made can seem unstable, most of all where that element is among its competing phases."], "structure": {"origin_choice": 2, "cell": {"a": 4.254, "c": 6.264}, "sites": [["Y", "2c", 0.25, 0.25, 0.3653], ["Ti", "2a", 0.75, 0.25, 0], ["Co", "2c", 0.25, 0.25, 0.8106]], "relaxed_in": "r²SCAN", "starting_structure": "a calculated one from the Alexandria database"}, "values": {"filled_shells": {"Y 4d": {"electrons_per_atom": 2.2, "centre_eV": -1.55, "lower_mark_eV": -3.2, "upper_mark_eV": -0.2}, "Ti 3d": {"electrons_per_atom": 3.0, "centre_eV": -1.61, "lower_mark_eV": -2.8, "upper_mark_eV": -0.2}, "Co 3d": {"electrons_per_atom": 8.0, "centre_eV": -1.68, "lower_mark_eV": -2.5, "upper_mark_eV": -0.9}}, "states_at_the_fermi_level_per_eV_per_atom": 1.34, "mean_states_per_eV_per_atom_in_ranges_from_the_fermi_level": {"−1.5 to 0 eV": 1.35, "−0.3 to 0 eV": 1.46, "0 to 0.3 eV": 1.24, "0 to 1.5 eV": 0.85}, "shares_at_the_fermi_level_percent": {"Y 4d": 35, "Ti 3d": 31, "Co 3d": 17, "the rest": 18}, "states_at_the_fermi_level_per_eV_per_atom_of_its_element": {"Y 4d": 1.39, "Ti 3d": 1.23, "Co 3d": 0.69}}, "ground_state": {"method": "r²SCAN", "program": "our DFT code", "energy_above_hull_meV_per_atom": 150, "magnetic_order": "none"}, "notes_on_the_results": {"notes": ["Within 1.5 eV of the Fermi level the density of states, per eV and atom and averaged over about 0.1 eV, is highest (2.72) at −1.30 eV. It stays above half of that from −2.73 to −1.02 eV, which reaches beyond those 1.5 eV. Within 1.5 eV of the Fermi level it is lowest (0.35) at +0.70 eV."]}, "run_times": {"this_property": ["Our DFT code, r²SCAN single point with density of states (6 atoms, 384 k-points, 2,816-point k-mesh for the density of states): 38 s on 4 vCPUs (AMD EPYC)."]}}